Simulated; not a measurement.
{"formula": "GaAl7N8", "space_group": "Cm", "property": "point defect", "of": {"defect": "interstitial H"}, "method": {"name": "r²SCAN supercell at one k-point, searched from several starting structures in PBEsol, corrected for its size, and set against HSE06's band edges, with the energies of the states that are stable or nearly so from a larger supercell of 128 atoms", "program": "VASP 6.6.1, with our DFT code for the band edges and the permittivity, and pydefect 0.10.1 for the correction", "known_error": "Hydrogen's levels were 0.07 eV from measured ones on average in eight semiconductors, though in wide gaps it came out deep where a shallow state is also seen; formation energies were 0.5 eV off for Schottky and Frenkel pairs, nearly all in halides, and a like calculation of neutral oxygen vacancies was 0.8 eV off; those tests had no larger supercell."}, "notes": ["Charges from +1 to −1 were calculated, in a supercell of 64 atoms whose images lie 9.6 Å apart. There, at one mean-value k-point, away from Γ, VASP relaxed 34 defect structures with PBEsol, and then, with r²SCAN, the best at each charge that the defect held. A relaxation stops, often at its first step in the second functional, once it is predicted to gain under 4 meV more in the first or 8 meV in the second, and that gain is counted. One that runs out of steps may have up to 50 meV left. The size correction (after Kumagai and Oba) uses a static permittivity of 7.9 to 9.2 by axis.", "Only its likeliest places were calculated, so a lower one may have been missed. Only the nearest neighbours are listed, so longer bonds may be left out. HSE06 often makes so wide a gap too narrow, by a few tenths of an eV or, in the widest, by over 2 eV, so levels may lie further from one edge or both than is given, and one just inside the true gap may be missed. The edges' error also passes into the formation energies of charged states, and of those with a shallow or localised carrier.", "The remaining notes are on the crystal's structure and ground state.", "The gap in r²SCAN is typically 20 to 30% too narrow, by our tests."], "values": {"host_band_gap_eV": 5.23, "stable_charges": [1, -1], "transition_levels": [{"charges": "+1/-1", "above_valence_band_eV": 3.08, "below_conduction_band_eV": 2.14}], "formation_energy_with_fermi_level_at_valence_band_top_eV": {"+1": -0.17, "0": 3.63, "-1": 6.0}, "formation_energy_with_fermi_level_in_mid_gap_eV": 2.44, "growth_for_these_energies": {"favours_the_defect": "most", "chemical_potentials_from_elements_at_0_K_eV": {"H": -0.71}, "in_equilibrium_with": ["H₂ gas at 1000 K and 1 bar"]}}, "structure": {"cell": {"a": 10.018, "b": 6.231, "c": 7.364, "beta": 132.88}, "sites": [["Ga", "2a", 0, 0, 0], ["Al", "2a", 0.0854, 0, 0.6667], ["Al", "2a", 0.5012, 0, 0.0005], ["Al", "2a", 0.5827, 0, 0.666], ["Al", "4b", 0.2511, 0.2502, 0.5007], ["Al", "4b", 0.3348, 0.2494, 0.1681], ["N", "2a", 0.3109, 0, 0.0007], ["N", "2a", 0.3929, 0, 0.6667], ["N", "2a", 0.8053, 0, 1], ["N", "2a", 0.8928, 0, 0.6602], ["N", "4b", 0.0613, 0.2506, 0.5007], ["N", "4b", 0.1471, 0.2547, 0.1709]], "relaxed_in": "r²SCAN", "starting_structure": "an ordered model of a disordered alloy, made by putting other elements into a structure from the Materials Project or the Crystallography Open Database and relaxing it with the learned potential PET-OMat"}, "ground_state": {"method": "r²SCAN", "program": "our DFT code", "energy_above_hull_meV_per_atom": 3, "magnetic_order": "none"}, "notes_on_the_results": {"notes": ["Aligned by the mean electrostatic potential, HSE06's valence-band top lies 0.65 eV below r²SCAN's, and its conduction-band bottom 0.09 eV above r²SCAN's, whose gap is 4.49 eV with the supercell's settings. Unless it is said below, a deep level stays put while those edges move, so its depth changes by that edge's shift.", "With r²SCAN, VASP also relaxed the states that are stable or nearly so in a larger supercell, of 128 atoms whose images lie 11.8 Å apart, and corrected them likewise. That changed their energies by 0.00 eV at +1, −0.01 eV at 0 and +0.01 eV at −1. The results include those changes, while the structures and any other state's energy are the first cell's. Counting from the valence-band top, the first cell alone gave (+1/−1) at 3.08 eV.", "The level (+1/−1) takes more than one electron at once (negative U), and there the charge 0 lies 0.71 eV higher.", "At a charge of +1, it has 1 N at 1.05 Å. At a charge of −1, it has 3 Al at 1.74 Å.", "H₂ is taken as no richer than at 1000 K and 1 bar, and all else is at 0 K. With the Fermi level less than 0.17 eV above the valence-band top its energy is below zero, so it would form until it had pushed the Fermi level back."]}, "run_times": {"this_property": ["Our DFT code, r²SCAN single point (16 atoms, 63 k-points): 11 s on 4 vCPUs (Intel Xeon Platinum 8259CL).", "Our DFT code, HSE06 single point (16 atoms, 32 k-points): 27 s on 16 vCPUs (Intel Xeon).", "Our DFT code, r²SCAN single point with band energies (16 atoms, 108 k-points, bands at 4 k-points): 22 s on 4 vCPUs (Intel Xeon Platinum 8259CL).", "Our DFT code, r²SCAN DFPT Γ-point phonons, permittivity and Born charges with their ground state (16 atoms, 63 k-points, 63-point k-mesh for the density and further k-points of its own for the field's response): 81 s on 4 vCPUs (Intel Xeon 6975P-C).", "pydefect, finite-size charge corrections, 34 runs: 1 to 2 s each on 4 vCPUs (AMD EPYC), summing to 65 s.", "Its runs, timed or not, include those on the perfect crystal, and any on an element, but not those behind its hull of competing phases."]}}